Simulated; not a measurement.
{"formula": "LaBSe3", "space_group": "P2_1/c", "property": "refractive index and optical absorption", "method": {"name": "r²SCAN by independent particles, moved to HSE06's gap, without excitons, local fields, phonons or spin–orbit coupling", "program": "dft", "known_error": "In our tests on 54 crystals with direct gaps over 1.2 eV, it missed the refractive index measured below the gap by 3% on average, while Abbe numbers were about a quarter too high, and absorption near the edge was often only half the measured."}, "notes": ["r²SCAN misplaces the f levels of La, so the transitions from or to them are unreliable.", "The onsets share the error of HSE06's gap. In our tests on 150 semiconductors to which it gave 1 to 4 eV, HSE06 missed the measured gap by 0.3 eV on average, and was up to about 1 eV too narrow in ionic ones.", "The remaining notes are on the crystal's structure and ground state.", "The gap in r²SCAN is typically 20 to 30% too narrow, by our tests."], "structure": {"cell": {"a": 5.908, "b": 8.175, "c": 11.075, "beta": 115.64}, "sites": [["La", "4e", 0.1705, 0.1111, 0.2334], ["B", "4e", 0.1172, 0.5602, 0.0546], ["Se", "4e", 0.0205, 0.2037, 0.9432], ["Se", "4e", 0.3095, 0.023, 0.7495], ["Se", "4e", 0.3785, 0.6279, 0.9856]], "relaxed_in": "r²SCAN", "starting_structure": "a calculated one from the Alexandria database"}, "values": {"refractive_index_at_long_wavelengths": 2.78, "electronic_permittivity": 7.73, "refractive_index_at_589_nm": 3.22, "refractive_index_at_589_nm_by_polarisation": {"at 42° from c": 2.79, "along b": 3.2, "at 16° from a": 3.62}, "birefringence_at_long_wavelengths": 0.386, "birefringence_at_589_nm": 0.834, "abbe_number": null, "onset_of_direct_absorption_at_1_per_μm_eV": 2.26, "onset_above_band_gap_eV": 0.43, "onset_of_direct_absorption_at_10_per_μm_eV": 2.57, "direct_absorption_at_589_nm_per_μm": 0, "efficiency_of_an_ideal_solar_cell_0.5_μm_thick_by_direct_absorption_percent": 13.9}, "ground_state": {"method": "r²SCAN", "program": "dft", "energy_above_hull_meV_per_atom": 99, "magnetic_order": "none"}, "notes_on_the_results": {"notes": ["Every transition is moved up by 0.61 eV, which makes the least direct gap 2.15 eV, as in HSE06. The band gap in HSE06 is 1.82 eV, and without phonons nothing is absorbed between the two.", "The transition across r²SCAN's least direct gap, at Γ, is weak: its Kane energy 2|p|²/m is 0.06 eV, as a mean over polarisations. The first transition at that point whose mean Kane energy is 1 eV or more lies 1.81 eV higher.", "Some polarisation reaches 1 per μm at 2.21 eV, and at 2.30 eV all of them do, a spread of 0.09 eV. The first polarisation lies along b and the last at 51° from c, 90° apart.", "Up to 9 eV, the mean ε₂, smoothed by 0.1 eV, has peaks of 8.1 at 2.9 eV and 9.5 at 5.5 eV.", "The mean index rises by 0.6278 from 656 to 486 nm, for an Abbe number of 3.6, which doesn't count, since the crystal absorbs at or near those wavelengths.", "Sunlight (AM1.5G) offers 19.1 mA/cm² above the band gap of 1.82 eV, of which a film 500 nm thick on a mirror, with no reflection at its front, absorbs 10.1 by direct transitions. With only the radiative loss of a perfect absorber with that gap, a film's efficiency would be 13.9%. With so indirect a gap a real film also absorbs with a phonon's help, as silicon does, and could be far more efficient."]}, "run_times": {"this_property": ["HSE06 single point with band energies (20 atoms, 36 k-points, bands at 7 k-points): 42 s on 32 vCPUs (AMD EPYC).", "r²SCAN single point with independent-particle optics (20 atoms, 40 k-points, 261 bands, k·p interpolation between the k-points): 2.7 min on 4 vCPUs (AMD EPYC).", "r²SCAN single point with independent-particle optics (20 atoms, 40 k-points, 1 k-point for the optics, 83 empty bands): 46 s on 4 vCPUs (AMD EPYC).", "Together these used 36 vCPU-minutes."]}}